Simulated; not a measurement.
{"material": "amorphous Ta₈₉Si₁₁ oxide", "family": "optical oxide films and glasses", "design": {"base": "Ta", "second": "Si", "second_percent": 11, "third": null, "third_percent": 0, "fourth": null, "fourth_percent": 0}, "nominal_atomic_percent": {"O": 70.97, "Si": 3.19, "Ta": 25.83}, "method": "The learned potential PET-MAD-S 1.6 cooled 6 melts of about 100 atoms (starting temperature 4100 to 4500 K) at 89 to 98 K/ps, with its pressure corrected to DFT's, to 45% of their starting temperature, and then to 300 K in a few ps. r²SCAN+rVV10 then relaxed each glass's atoms and volume at 0 K. Springs kept the hot anions from pairing. So fast a quench leaves more disorder than a real glass has, and the composition may really crystallise or unmix. VASP then calculated the cells in r²SCAN+rVV10 at one k-point, without spin. A cell counts as relaxed if no force is over 0.15 eV/Å. A learned potential proposes how the ions follow a strain or a field, and directions in which it slides are pinned. That can leave one cell's modulus a fifth too high. The moduli are Voigt's averages, an upper bound. Neighbours are counted within 1.32 times the cation's usual distance to its three nearest anions, and their means are over the cations. The mean bond length averages each kind of bond's median. The formation energy is from the elements' crystals and molecules, whose runs had their own cutoff and k-meshes, with no correction. The electrons' responses are plain r²SCAN's. The spectrum is of independent electrons on a finer mesh, with the empty bands raised by HSE06's shift. Tauc's line is fitted where α is 30,000 to 200,000 per cm, and no gap is given where it ends well below the cells' lowest transitions. The index is at 633 nm, from ε∞ in a finite field, with that spectrum's dispersion.", "check_against_measurements": {"summary": "Against measurements on dense films and bulk glasses of oxides and oxynitrides, this method's mean error, and its root-mean-square error in a change, were: density 1% low and 5% (45 cases); Young's modulus 18% low and 21% (29 cases); index 1% high and 3% (34 cases); dielectric constant κ 3% low and 37% (76 cases); Tauc gap 13% low and 23% (31 cases, and 1 with no value). Over amorphous materials of all sorts, they were 1% high and 2% for 50 bond lengths, and 1% high and 13% for 53 coordination numbers. No formation energy or thermal conductivity was compared.", "properties": {"density": {"bar": "met", "least_change_taken_as_resolved": "12%"}, "Young's modulus": {"bar": "missed, with an error in a change of 21% (23% among films), against a bar of 11% and 64% for predicting no change", "least_change_taken_as_resolved": "26%"}, "refractive index": {"bar": "missed, with an error in a change of 4.1% among films, against a bar of 3.5% and 19% for predicting no change", "least_change_taken_as_resolved": "7%"}, "dielectric constant κ": {"bar": "missed, with an error in a change of 37% (45% among films), against a bar of 15% and 90% for predicting no change", "least_change_taken_as_resolved": "57%"}, "Tauc gap": {"bar": "missed, with an error in a change of 23%, against a bar of 9% and 39% for predicting no change", "least_change_taken_as_resolved": "26%"}, "mean bond length": {"bar": "missed, with an error in a change of 2.7% among films, against a bar of 2% and 22% for predicting no change", "least_change_taken_as_resolved": "4%"}, "mean coordination number": {"bar": "missed, with an error in a change of 13% (15% among films), against a bar of 10% and 69% for predicting no change", "least_change_taken_as_resolved": "17%"}}}, "density_g_per_cm3": {"mean": 6.884, "standard_error": 0.065, "cells": 6}, "youngs_modulus_gpa": {"mean": 89.673, "standard_error": 3.875, "cells": 6}, "refractive_index": {"mean": 2.049, "standard_error": 0.004, "cells": 4}, "static_dielectric_constant": {"mean": 16.59, "standard_error": 0.394, "cells": 4}, "tauc_gap_ev": {"mean": 4.758, "standard_error": 0.022, "cells": 4}, "mean_coordination": {"mean": 5.411, "standard_error": 0.048, "cells": 6}, "mean_bond_length_angstrom": {"mean": 1.923, "standard_error": 0.002, "cells": 6}, "formation_energy_ev_per_atom": {"mean": -3.01, "standard_error": 0.005, "cells": 6}, "reuss_lower_bound_on_youngs_modulus_gpa": 77.777, "neighbours": {"O": {"Si": {"number": 0.178, "median_distance_angstrom": 1.622}, "Ta": {"number": 2.035, "median_distance_angstrom": 1.949}}, "Si": {"O": {"number": 4.0, "median_distance_angstrom": 1.622}}, "Ta": {"O": {"number": 5.583, "median_distance_angstrom": 1.949}}}, "spectrum": {"note": "Near and below the gap it includes the defect states that so fast a quench leaves.", "photon_energy_ev": [3.8, 4.3, 4.8, 5.3, 5.8, 6.3, 6.8, 7.3, 7.8], "epsilon_2": [0.0, 0.0, 0.047, 0.941, 3.182, 4.78, 5.261, 5.042, 4.537]}, "notes_on_the_results": {"remarks": ["HSE06's highest filled and lowest empty levels at Γ, which may be a defect's, lie 4.78, 4.80, 4.73, 4.82 eV apart in the cells. It puts the six levels on each side of the gap 1.06 eV further apart, on average, than r²SCAN does.", "Tauc's line is fitted to the cells' mean r²SCAN spectrum of independent electrons, raised by that much, where α is 30,000 to 200,000 cm⁻¹. α first reaches 10,000 cm⁻¹ at 4.90 eV and 100,000 cm⁻¹ at 5.35 eV.", "The cells' own indices are 2.051, 2.050, 2.039, 2.057, and those cells' mean density is 6.987 g/cm³."]}, "run_times": ["melt and quench on the learned potential PET-MAD-S 1.6, 5 runs (100 atoms): 4,510 to 5,148 s each on 4 vCPUs (AMD EPYC, Intel Xeon).", "r²SCAN+rVV10 relaxation in VASP, 6 runs (100 to 103 atoms): 278 to 1,186 s each on 16 vCPUs (AMD EPYC, Intel Xeon).", "r²SCAN response to a field in VASP, 4 runs (100 to 103 atoms): 1,064 to 2,287 s each on 16 vCPUs (AMD EPYC, Intel Xeon).", "r²SCAN response to a field in VASP (again, by damped steps, as the Born charges had missed their sum rule), 3 runs (100 atoms): 3,144 to 5,110 s each on 16 vCPUs (AMD EPYC).", "r²SCAN+rVV10 force constants in VASP, 4 runs (100 to 103 atoms): 480 to 1,070 s each on 16 vCPUs (AMD EPYC, Intel Xeon).", "r²SCAN+rVV10 elastic constants in VASP, 6 runs (100 to 103 atoms): 805 to 1,182 s each on 16 vCPUs (AMD EPYC, Intel Xeon).", "HSE06 levels in VASP, 4 runs (100 to 103 atoms): 197 to 302 s each on 16 vCPUs (AMD EPYC, Intel Xeon).", "r²SCAN optical spectrum in VASP, 4 runs (100 to 103 atoms): 574 to 918 s each on 16 vCPUs (AMD EPYC, Intel Xeon).", "melt and quench on the learned potential PET-MAD-S 1.6 (with VASP's single points, to correct its pressure) (103 atoms): 8,124 s on 4 vCPUs (AMD EPYC)."]}